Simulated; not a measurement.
{"formula": "SrLaAsSe", "space_group": "R3m", "property": "core-level shift in X-ray photoemission", "of": {"line": "Sr 3d", "reference": "strontium, in space group 225"}, "method": {"name": "r²SCAN without spin–orbit coupling, with a core electron taken out of one atom in a supercell of 64 atoms, and the valence electrons relaxed (ΔSCF). Our own script subtracts the reference crystal's result", "program": "VASP 6.6.1, with our DFT code and pydefect 0.10.1 for a charged supercell's images", "known_error": "In our tests on 31 lines of mostly covalent crystals with a gap and no oxygen or halogen, it missed the measured shifts by 0.3 eV on average, usually too high, and by about 0.9 in diamond, AlN and ZnS, while in ionic oxides most shifts were about 1 eV too high."}, "notes": ["The hole leaves the supercell charged. The screening part includes a correction of +0.21 eV for its periodic images, with the electrons' permittivity of 7.0 to 8.1 that our DFT code gives in r²SCAN.", "Counted from the valence band's top, as the known error's measurements of such crystals are too, a shift tells as much of that top as of the atom's charge. Counted from the Fermi level, as most spectra are, the line would lie higher by up to that top's real distance from the conduction band. The top is r²SCAN's, whose error differs between kinds of state, so a small shift between two crystals with unlike tops may be the functional's.", "A positive shift is a higher binding energy than the reference's. The initial-state part is from the level's depth in the ground state, and the screening part is positive where the hole is screened less well than in the reference. Satellites, vibrations and surfaces are left out.", "The level's depth is from the crystal's own cell, and the screening part from two runs of the supercell with the same settings, with the hole and without. There the hole's atom is a species of its own, and the others may have softer PAW files.", "The reference was calculated at its measured structure.", "The remaining notes are on the crystal's structure and ground state.", "The gap in r²SCAN+rVV10 is typically 20 to 30% too narrow, by our tests."], "structure": {"cell": {"a": 4.402, "c": 21.583}, "sites": [["Sr", "3a", 0, 0, 0], ["La", "3a", 0, 0, 0.4933], ["As", "3a", 0, 0, 0.753], ["Se", "3a", 0, 0, 0.2456]], "relaxed_in": "r²SCAN+rVV10", "starting_structure": "a calculated one from the Alexandria database"}, "values": {"binding_energy_from_the_valence_band_top_eV": 132.69, "binding_energy_shift_eV": -1.51, "initial_state_part_eV": -2.4, "screening_part_eV": 0.89, "counted_from": "the valence band's top", "reference_counted_from": "the Fermi level"}, "ground_state": {"method": "r²SCAN+rVV10", "program": "our DFT code", "energy_above_hull_meV_per_atom": 65, "magnetic_order": "none"}, "run_times": {"this_property": ["Our DFT code, r²SCAN DFPT permittivity and Born charges with their ground state (4 atoms, 196 k-points, further k-points of its own for the field's response): 81 s on 4 vCPUs (Intel Xeon).", "pydefect, image-charge correction: 1 s on 4 vCPUs (AMD EPYC).", "Its runs, timed or not, include those on its reference."]}}